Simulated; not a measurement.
{"formula": "RbErBeF6", "space_group": "P2_1/m", "property": "band gap", "method": {"name": "HSE06, without phonons or spin–orbit coupling", "program": "our DFT code"}, "notes": ["Real 4f levels can lie within the gap, and absorb light below it.", "Coordinates of k are in the reciprocal axes of the conventional cell.", "The remaining notes are on the crystal's structure and ground state.", "Er is calculated as trivalent, with its 4f electrons held in the core, so their moment and levels are left out. Its PAW file is pslibrary's, regenerated with an added f projector that was set by agreement with VASP."], "values": {"band_gap_eV": 9.9, "gap_type": "indirect", "valence_top_at": "zone-boundary point k = (0.5, 0, −0.5)", "conduction_bottom_at": "Γ", "least_direct_gap_eV": 9.98, "least_direct_gap_at": "Γ"}, "structure": {"cell": {"a": 6.407, "b": 5.774, "c": 7.134, "beta": 113.89}, "sites": [["Rb", "2e", 0.0836, 0.25, 0.2168], ["Er", "2e", 0.3926, 0.25, 0.8222], ["Be", "2e", 0.7683, 0.25, 0.5357], ["F", "2e", 0, 0.25, 0.7276], ["F", "2e", 0.5736, 0.25, 0.6085], ["F", "4f", 0.2434, 0.5337, 0.5972], ["F", "4f", 0.323, 0.5013, 0.0286]], "relaxed_in": "r²SCAN", "starting_structure": "a calculated one from the Alexandria database"}, "ground_state": {"method": "r²SCAN", "program": "our DFT code", "energy_above_hull_meV_per_atom": 0, "band_gap_eV": 8.5, "magnetic_order_without_4f_moments": "none"}, "notes_on_the_results": {"on_the_method": {"known_error": "In our tests on 19 halides to which it gave over 6 eV, HSE06 was 2 eV narrower than the measured gap on average."}}, "run_times": {"this_property": ["Our DFT code, HSE06 single point with band energies (18 atoms, 24 k-points, bands at 4 k-points): 2.5 min on 16 vCPUs (Intel Xeon)."]}}